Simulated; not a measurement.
{"formula": "NbS3", "space_group": "P2_1/m", "property": "one free layer's structure and bands, and the energy to peel it off the crystal", "method": {"name": "r²SCAN+rVV10", "program": "dft", "known_error": "In our tests its exfoliation energies lay within the wide scatter of measurements for three crystals and 35% under the one measurement for a fourth, and of gapless layers only graphene has been compared, whose work function it put 0.3 eV too low."}, "notes": ["The layer's values leave out spin–orbit coupling.", "The shortest contact between the crystal's layers is S–S.", "The layer was relaxed with about 14 Å of vacuum between its images, keeping its symmetry, and wasn't tested for distortions or unstable vibrations. Its cell is converged to about 0.3% by its stress, with any steps made between relaxations in fixed cells.", "The space group and the ground state are the bulk crystal's, as are the sizes of the errors in the later notes, though their warnings about the method hold for the layer too."], "structure": {"free_layer": {"layer_group_in_its_standard_setting": "p2_1/m11", "cell": {"a": 3.357, "b": 14.923, "gamma": 90.0}, "columns": ["element", "x", "y", "height_Å"], "atoms": [["Nb", 0.25, 0.0037, -1.836], ["Nb", 0.75, 0.7461, -1.684], ["Nb", 0.75, 0.4127, -1.305], ["Nb", 0.25, 0.5873, 1.305], ["Nb", 0.25, 0.2538, 1.684], ["Nb", 0.75, 0.9963, 1.836], ["S", 0.75, 0.0195, -3.709], ["S", 0.25, 0.4722, -2.973], ["S", 0.25, 0.6584, -2.929], ["S", 0.25, 0.8459, -2.859], ["S", 0.25, 0.3323, -2.756], ["S", 0.75, 0.1252, -2.381], ["S", 0.75, 0.5787, -0.546], ["S", 0.75, 0.9179, -0.496], ["S", 0.75, 0.2559, -0.212], ["S", 0.25, 0.7441, 0.212], ["S", 0.25, 0.0821, 0.496], ["S", 0.25, 0.4213, 0.546], ["S", 0.25, 0.8748, 2.381], ["S", 0.75, 0.6677, 2.756], ["S", 0.75, 0.1541, 2.859], ["S", 0.75, 0.3416, 2.929], ["S", 0.75, 0.5278, 2.973], ["S", 0.25, 0.9805, 3.709]], "relaxed_in": "r²SCAN+rVV10"}, "bulk_crystal": {"cell": {"a": 9.588, "b": 3.356, "c": 14.762, "beta": 107.65}, "sites": [["Nb", "2e", 0.024, 0.25, 0.3814], ["Nb", "2e", 0.3384, 0.25, 0.0404], ["Nb", "2e", 0.3949, 0.25, 0.7036], ["S", "2e", 0.1275, 0.25, 0.5645], ["S", "2e", 0.4038, 0.25, 0.2235], ["S", "2e", 0.461, 0.25, 0.9053], ["S", "2e", 0.5835, 0.25, 0.4143], ["S", "2e", 0.7713, 0.25, 0.2527], ["S", "2e", 0.7721, 0.25, 0.6016], ["S", "2e", 0.8272, 0.25, 0.0691], ["S", "2e", 0.8404, 0.25, 0.9321], ["S", "2e", 0.9322, 0.25, 0.7342]], "relaxed_in": "r²SCAN+rVV10", "starting_structure": "a calculated one from the Materials Project"}}, "values": {"exfoliation_energy_meV_per_Å2": 23.5, "exfoliation_energy_meV_per_atom": 49, "layer_band_gap_eV": 0.0, "layer_states_at_fermi_level_per_eV_per_atom": 0.11, "layer_work_function_eV": 5.11, "layer_magnetic_order": "none", "layer_thickness_between_outermost_nuclei_Å": 7.42, "layer_strain_when_freed_percent": {"least": -0.3, "greatest": 0.0}, "layer_spacing_in_the_crystal_Å": 9.01, "shortest_contact_between_layers_Å": 3.3}, "ground_state": {"method": "r²SCAN+rVV10", "program": "dft", "energy_above_hull_meV_per_atom": 0, "magnetic_order": "none"}, "run_times": {"this_property": ["r²SCAN+rVV10 single point, 15 runs (24 atoms): from 25 s (68 k-points, cell with vacuum) to 4.0 min (68 k-points, spin-polarised, cell with vacuum) on 16 vCPUs, summing to 24 min.", "r²SCAN+rVV10 relaxation in a fixed cell, 4 runs (24 atoms, 68 k-points, cell with vacuum): from 85 s (4 steps) to 6.3 min (6 steps) on 16 vCPUs, summing to 17 min.", "r²SCAN+rVV10 single point with band energies (24 atoms, 68 k-points, bands at 98 k-points, cell with vacuum): 72 s on 16 vCPUs (AMD EPYC).", "Together these used 11 vCPU-hours."]}}